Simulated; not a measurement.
{"formula": "Cs4BaPu3O12", "space_group": "R-3", "property": "magnetic ground state among collinear orders", "method": {"name": "r²SCAN+U (U = 1 eV on Pu)", "program": "dft", "known_error": "Our tests don't give its error for the magnetic order of a compound of Np or Pu, and it can choose the wrong order, or give one to a crystal that really has none."}, "notes": ["The moments are spins alone, and a site's is that within a sphere whose radius is about 0.4 of its atom's shortest bond.", "A label such as O1 counts that element's sites, in the structure's order.", "The values with spin–orbit coupling rest on a further run, with no atom moved and the spins started along c. All the others leave it out. A small change in an actinide's spin doesn't show that the coupling matters little.", "The crystal's structure is within 0.1 Å of space group Im-3.", "The moments on plutonium are the spins alone, without the orbital moment, which opposes the spin and is usually as large or larger. The real moments on plutonium, and their order, may be quite different, or they may vanish.", "With spin–orbit coupling a gap in r²SCAN+U is usually too narrow, so it needn't be nearer the real one than the gap without."], "caution": "Some of these results are doubtful; see the notes after them.", "values": {"magnetic_order": "antiferromagnetic", "kind_of_order_is_decided_in_this_method": true, "net_moment_μB_per_formula_unit": 0.0, "site_moments_μB": {"Pu": [1.91, -1.91], "O1": [0.09, -0.09], "O2": [0.1, -0.1]}, "with_spin_orbit": {"sizes_of_spin_moments_μB": {"Pu": 1.73}}, "without_it_on_the_same_k_points": {"sizes_of_spin_moments_μB": {"Pu": 1.91}}, "list_of_orders": [{"order": "the ground state's order (spins opposed in 1/3 of the Pu–Pu pairs at 4.51 Å and half at 6.37 Å)", "energy_meV_per_magnetic_atom": -0.6}, {"order": "parallel spins", "energy_meV_per_magnetic_atom": 0}, {"order": "spins opposed in all of the Pu–Pu pairs at 4.51 Å and none at 6.37 Å", "energy_meV_per_magnetic_atom": 0.0}, {"order": "spins opposed in 1/3 of the Pu–Pu pairs at 4.51 Å and 2/3 at 6.37 Å", "energy_meV_per_magnetic_atom": 0.3}]}, "structure": {"cell": {"a": 12.754, "c": 7.793}, "sites": [["Cs", "3a", 0, 0, 0], ["Cs", "9e", 0.5, 0, 0], ["Ba", "3b", 0, 0, 0.5], ["Pu", "9d", 0.5, 0, 0.5], ["O", "18f", 0.0159, 0.2581, 0.9845], ["O", "18f", 0.0941, 0.1919, 0.6948]], "relaxed_in": "r²SCAN+U (U = 1 eV on Pu)", "starting_structure": "a calculated one from the Alexandria database"}, "ground_state": {"method": "r²SCAN+U", "program": "dft", "energy_above_hull_meV_per_atom": 45}, "notes_on_the_results": {"notes": ["By their coarse meshes of k-points, the list's energies can be several meV off.", "The crystal's relaxation began in space group Im-3m with 20 atoms in the primitive cell, and didn't keep that symmetry.", "Spins are opposed in 1/3 of the Pu–Pu pairs at 4.51 Å and in half at 6.37 Å. The spins form (0 1 −1) layers 3.2 Å apart, two up and two down. In the usual cubic axes of the undistorted crystal, they are (110) layers. The pairs that O bridges at over 140° are Pu–O–Pu at 4.51 Å (180°), 1/3 opposed.", "This is the lowest state found from seven collinear starts. The list's distances and energies, per Pu, are from rougher runs with fewer k-points, on the structure relaxed from parallel spins. With the two compared states relaxed and with the full k-points, this state lies 0.7 meV per Pu below parallel spins. The list leaves out further states, from +0.4 up.", "The electrons with a U may settle in several states, and this is the lowest that a search found in this cell. The orbitals with a U have less symmetry than the starting structure, and the atoms were free to follow. An order of f orbitals can distort a crystal far more here than it really does. A run that starts from free atoms' orbitals, with high parallel spins, ends instead in another insulating state. That lies 2 meV per atom above the lowest state that a search of the orbitals finds, with both on a starting guess that a learned potential had relaxed and DFT hadn't.", "The ground state's band edges weren't searched for again with spin–orbit coupling, so its gap with that may be too wide."]}}